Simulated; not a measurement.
{"material": "amorphous In₄₂Zn₃₅Ga₂₃ oxide", "nominal_atomic_percent": {"Ga": 9.89, "In": 18.06, "O": 56.99, "Zn": 15.05}, "how_its_cells_were_made": "The learned potential PET-MAD-S 1.6 cooled 6 melts of about 100 atoms (starting temperature 3200 to 3600 K) at 70 to 220 K/ps, with its pressure corrected to DFT's, to 45% of their starting temperature, and then to 300 K in a few ps. VASP, in r²SCAN+rVV10 without spin, then relaxed each glass's atoms and volume at 0 K. Springs kept the hot anions from pairing. So fast a quench leaves more disorder than a real glass has, and the composition may really crystallise or unmix.", "cell": "Number 1 of 6. One cell's values scatter about the glass's.", "atoms_in_the_cell": {"Ga": 10, "In": 18, "O": 57, "Zn": 15}, "structure": {"method": "A learned potential's quench, last relaxed in r²SCAN+rVV10 by our DFT code.", "cubic_cell_side_angstrom": 10.797, "positions_angstrom": {"Ga": [[6.27, 3.66, 3.89], [6.31, 1.1, 6.62], [0.69, 2.23, 0.64], [0.99, 3.73, 8.6], [6.98, 2.36, 1.23], [5.97, 3.61, 8.73], [5.98, 7.78, 10.25], [5.22, 6.23, 5.39], [4.23, 8.42, 2.15], [0.85, 5.87, 2.08]], "In": [[0.7, 7.19, 9.87], [10.46, 0.05, 6.73], [2.85, 9.4, 5.59], [9.07, 7.34, 1.34], [1.28, 1.51, 3.95], [3.56, 0.92, 0.86], [3.27, 6.41, 7.89], [5.77, 5.36, 0.95], [0.52, 4.77, 5.52], [3.35, 3.92, 3.16], [8.4, 9.4, 9.19], [7.15, 9.27, 4.37], [8.46, 6.33, 4.89], [3.13, 1.15, 7.7], [8.55, 1.23, 4.48], [7.02, 10.25, 1.39], [9.02, 4.55, 10.42], [5.69, 8.69, 7.27]], "O": [[9.37, 0.38, 8.6], [0.75, 6.19, 3.86], [4.67, 7.77, 8.94], [8.44, 1.24, 0.77], [10.52, 3.08, 10.0], [0.38, 10.33, 3.08], [6.38, 9.61, 10.34], [9.59, 6.38, 9.81], [4.01, 5.76, 4.05], [10.53, 3.98, 7.33], [8.9, 9.27, 0.57], [4.89, 4.56, 9.94], [2.51, 3.14, 7.75], [2.76, 0.68, 5.32], [2.33, 4.93, 1.6], [4.66, 7.16, 0.86], [0.6, 0.38, 0.43], [9.37, 4.4, 4.76], [5.14, 2.27, 7.53], [7.68, 2.21, 6.11], [6.66, 7.64, 5.61], [3.96, 10.03, 7.28], [10.39, 8.75, 8.74], [6.69, 5.25, 4.64], [4.82, 2.93, 4.73], [5.64, 1.09, 1.38], [6.74, 2.19, 9.74], [1.25, 0.39, 7.98], [4.07, 7.67, 6.1], [8.26, 10.57, 3.03], [6.7, 10.51, 7.8], [5.88, 9.03, 2.7], [3.1, 1.68, 2.77], [3.22, 9.62, 1.09], [4.72, 5.18, 6.94], [2.4, 2.54, 0.06], [7.7, 4.44, 8.4], [0.08, 2.53, 2.36], [1.69, 6.29, 6.43], [1.78, 5.3, 9.35], [8.85, 7.82, 3.47], [3.86, 0.38, 9.63], [2.09, 8.03, 8.65], [2.91, 8.49, 3.54], [7.23, 6.78, 0.45], [7.49, 4.06, 0.82], [0.62, 7.56, 1.18], [5.94, 0.2, 5.02], [7.68, 2.69, 3.14], [9.88, 5.29, 1.63], [7.23, 7.79, 8.58], [8.85, 10.04, 5.54], [5.3, 3.86, 2.26], [2.03, 3.5, 4.77], [10.45, 1.56, 5.26], [9.53, 6.66, 6.61], [0.75, 9.14, 5.77]], "Zn": [[10.19, 9.13, 4.27], [4.38, 1.08, 4.21], [9.85, 0.0, 1.63], [8.65, 1.7, 9.69], [2.47, 6.79, 4.56], [9.44, 3.78, 2.89], [8.75, 3.59, 6.81], [3.04, 4.36, 10.61], [8.42, 6.35, 8.14], [3.39, 9.33, 9.21], [5.78, 0.51, 9.42], [1.57, 9.23, 2.06], [0.34, 7.71, 7.04], [3.7, 3.64, 6.23], [0.38, 10.47, 9.5]]}}, "density": {"method": "The volume that VASP's r²SCAN+rVV10 gave after the learned potential's quench.", "known_error": "It was 4% from the measured density (root mean square) in 45 oxide glasses and dense films.", "g_per_cm3": 6.14}, "thermal_conductivity": {"method": "Calculated by the harmonic theory of Allen and Feldman, in r²SCAN+rVV10 without spin, by our plane-wave PAW DFT code. That relaxed the cell's atoms again at its volume, to 0.003 eV/Å, and found its force constants by perturbation theory, at 500 eV and Γ. They were interpolated to 4×4×4 wavevectors, with the long-ranged forces of the Born charges. A mode's diffusivity sums its couplings to the others by the heat flux, and we gave that sum's delta function a Gaussian's standard deviation of 0.94 meV, which is four spacings of the lower half of the modes. The modes have Bose–Einstein statistics, and the structure is frozen at every temperature. Anharmonicity, the long free paths of sound waves, any electrons' heat and a film's interfaces are left out.", "known_error": "It usually reads low, and it failed its check on films. For about 55 bulk oxide glasses at room temperature, it gave a median 0.8 of the measured value, and 0.65 to 1.1 for eight in ten. About a quarter of those were measured as diffusivities, which we multiplied by our own heat capacities. For 19 oxide and nitride films the median was 0.8 too, but that range was 0.5 to 1.6, and it predicted the changes between one laboratory's films no better than assuming none. In–Zn and In–Ga–Zn oxides read 0.45 to 0.75, and no oxide of Hf or Zr could be checked. Other temperatures are nearly unchecked, and the cold values can be much lower still, as Si₃N₄'s was at 100 K.", "at_300_k_w_per_m_k": 0.792, "along_x_y_and_z_at_300_k_w_per_m_k": [0.833, 0.763, 0.779], "by_temperature_w_per_m_k": {"100 K": 0.466, "150 K": 0.6, "200 K": 0.69, "250 K": 0.75, "300 K": 0.792, "400 K": 0.841, "500 K": 0.868, "600 K": 0.884}}, "dielectric_response": {"method": "Perturbation theory in r²SCAN+rVV10 by our DFT code, on a shifted 2×2×2 mesh, with the ions' part from the harmonic modes at Γ. One soft mode can dominate that part in a cell.", "known_error": "These weren't themselves checked against measurements. In 356 oxide cells both constants were a median 2% above those of a method in VASP, whose static constant erred by about 25% against measured oxides. That one was 1.6 to 1.8 times too high for five of nine films with much La or Zr, and only 0.4 to 0.6 of the four highest measured constants, those of Nb₂O₅, SrTa₂O₆, LaLuO₃ and a bismuth borate.", "electronic_dielectric_constant": 4.33, "static_dielectric_constant": 16.1, "mean_born_charges_e": {"Ga": 2.95, "In": 3.24, "O": -2.11, "Zn": 2.16}}, "notes_on_the_results": {"remarks": ["1 of the 6 melts showed Bragg peaks at first, and ended amorphous only when cooled again, faster."]}, "run_times": ["r²SCAN+rVV10 relaxation, perturbation theory with a field and Allen–Feldman sums in our DFT code (100 atoms): 615 s on 16 vCPUs (AMD EPYC)."]}